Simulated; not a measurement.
{"formula": "MoSe2", "space_group": "R3m", "property": "point defect", "of": {"defect": "interstitial Se"}, "method": {"name": "HSE06 supercell at one k-point, with the atoms held where r²SCAN+rVV10 left them after a search in PBEsol, and corrected for its size", "program": "VASP 6.6.1, with our DFT code for the band gap and the permittivities, our DFT code for the step to the valence-band top, and pydefect 0.10.1 for the correction", "known_error": "This sort of defect wasn't checked systematically, but donors' levels deeper than 0.1 eV were 0.3 eV from measured ones on average, and anion vacancies' 0.5 eV. Any check of this hybrid's levels against measurement, here or in the notes, used r²SCAN's step from the supercell's highest filled level to the valence-band top. None was repeated with the hybrid's own step, which is used here. That step is calculated in our DFT code, and is taken to be the same in VASP."}, "notes": ["Charges from +4 to −2 were calculated, in a supercell of 48 atoms whose images lie 10.1 Å apart. There, at one mean-value k-point, away from Γ, VASP relaxed 30 defect structures with PBEsol, and then, with r²SCAN+rVV10, the best at each charge that the defect held. A relaxation stops, often at its first step in the second functional, once it is predicted to gain under 4 meV more in the first or 8 meV in the second, and that gain is counted. One that runs out of steps may have up to 50 meV left. The size correction (after Kumagai and Oba) uses a static permittivity of 6.9 to 16.4 by axis.", "Only its likeliest places were calculated, so a lower one may have been missed. Only the nearest neighbours are listed, so longer bonds may be left out."], "caution": "The crystal's structure or ground state is in some doubt; see the notes after the results.", "values": {"host_band_gap_eV": 1.41, "stable_charges": [0], "transition_levels": []}, "structure": {"cell": {"a": 3.308, "c": 19.602}, "sites": [["Mo", "3a", 0, 0, 0], ["Se", "3a", 0, 0, 0.2489], ["Se", "3a", 0, 0, 0.4178]], "relaxed_in": "r²SCAN+rVV10", "starting_structure": "a calculated one from the Open Quantum Materials Database"}, "ground_state": {"method": "r²SCAN+rVV10", "program": "our DFT code", "energy_above_hull_meV_per_atom": 0, "magnetic_order": "none"}, "notes_on_the_results": {"notes": ["VASP then ran HSE06 on five of the defect's structures and on the perfect cell, with the atoms held. Those are the states that were stable in r²SCAN or might become so, and the hybrid hasn't tested any other charge. The valence-band top is the perfect cell's highest level, moved by HSE06's own step from its k-point to the true top, and the gap of 1.4 eV is HSE06's by our DFT code. The step from the perfect cell's highest filled level to the valence-band top is 0.47 eV, by two HSE06 runs in our DFT code on r²SCAN+rVV10's structures: the perfect supercell at its one k-point, and the crystal's own cell on a k-mesh. Having only one k-point shifts that level, usually downwards through the exact exchange, and counting the step from it cancels that error.", "The defect is neutral at every Fermi level, with no level found in the gap. No positive state was found to be stable in the gap (though the crossing (+1/0) lies only 0.03 eV inside the valence band). No negative state was found to be stable in the gap (though the crossing (0/−2) lies only 0.23 eV inside the conduction band).", "Counting from the valence-band top, the study from r²SCAN+rVV10's energies, in the same gap, has no level in the gap.", "At a charge of 0, it has 2 Se at 2.31 Å.", "The remaining notes are on the crystal's structure and ground state.", "At its size, the gap in r²SCAN+rVV10 is typically 20 to 40% too narrow, by our tests, and can be under half the real one."]}, "run_times": {"this_property": ["Our DFT code, r²SCAN single point, 2 runs (3 atoms): 2 s (196 k-points) and 3 s (722 k-points) on 4 vCPUs (AMD EPYC).", "Our DFT code, r²SCAN single point with band energies, 4 runs (3 atoms): from 3 s (196 k-points, bands at 19 k-points) to 4 s (432 k-points, bands at 4 k-points) on 4 vCPUs (AMD EPYC), summing to 14 s.", "Our DFT code, HSE06 single point with band energies (3 atoms, 256 k-points, bands at 4 k-points): 20 s on 16 vCPUs (AMD EPYC).", "Our DFT code, r²SCAN DFPT Γ-point phonons, permittivity and Born charges with their ground state (3 atoms, 256 k-points, 256-point k-mesh for the density and further k-points of its own for the field's response): 13 s on 4 vCPUs (AMD EPYC).", "pydefect, finite-size charge corrections, 33 runs: 2 to 4 s each on 4 vCPUs, summing to 85 s.", "Our DFT code, HSE06 single point of the perfect supercell for the step to the valence-band top (48 atoms, 1 k-point): 12 s on 16 vCPUs (Intel Xeon).", "Our DFT code, HSE06 single point with band edges for the step to the valence-band top (3 atoms, 324 k-points): 8 s on 16 vCPUs (Intel Xeon).", "Its runs, timed or not, include those on the perfect crystal, and the semilocal search for the defect's structures."]}}